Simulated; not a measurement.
{"formula": "Ca2TiWO6", "space_group": "P-1", "property": "band gap", "method": {"name": "HSE06, without phonons or spin–orbit coupling", "program": "dft", "known_error": "In our one test on a magnet of a 4d or 5d metal HSE06's gap was about 2 eV wider than the measured one, and in 44 magnetic insulators of 3d metals it missed by 0.7 eV on average."}, "notes": ["Whether the gap is direct is judged in the zone of the magnetic cell, which is twice as large as the crystal's primitive cell and folds its bands.", "Spin–orbit coupling, which is left out, may change this gap.", "An atomic sphere holds only a third to three quarters of a 4d or 5d ion's spin.", "The remaining notes are on the crystal's structure and ground state.", "The gap in r²SCAN+U may be too narrow, but a U on Mo or W can also open a gap in a crystal that is really a metal.", "The magnetic orders were compared without spin–orbit coupling, which is strong on W, and can change which is lowest.", "r²SCAN+U can choose the wrong magnetic order, or give one to a crystal that really has none.", "With a U, an order of the d orbitals can distort a crystal far more than it really does."], "caution": "Some of these results are doubtful; see the notes after them.", "structure": {"cell": {"a": 5.436, "b": 5.454, "c": 5.48, "alpha": 118.98, "beta": 119.63, "gamma": 90.34}, "sites": [["Ca", "2i", 0.2447, 0.7659, 0.5108], ["Ti", "1a", 0, 0, 0], ["W", "1e", 0.5, 0.5, 0], ["O", "2i", 0.1947, 0.1934, 0.4855], ["O", "2i", 0.2358, 0.3419, 0.0829], ["O", "2i", 0.3088, 0.8128, 0.0084]], "relaxed_in": "r²SCAN+U (U = 1.4 eV on Ti and 3 eV on W)", "starting_structure": "a calculated one from the Alexandria database"}, "values": {"band_gap_eV": 0.27, "gap_type": "indirect", "least_direct_gap_eV": 0.69, "band_gap_with_spin_orbit_eV": null, "sizes_of_the_largest_moments_within_atomic_spheres_μB": {"W": 0.77}}, "ground_state": {"method": "r²SCAN+U", "program": "dft", "energy_above_hull_meV_per_atom": 70, "band_gap_eV": 0.6, "band_gap_with_spin_orbit_eV": 0.57, "magnetic_order": "antiferromagnetic"}, "notes_on_the_results": {"notes": ["HSE06 can hold up moments and open a false gap in a compound of a 4d or 5d metal that is really a metal, as many ruthenates and molybdates are.", "HSE06 with spin–orbit coupling isn't set up here for magnets. The change that the coupling makes in r²SCAN+U would leave a gap of 0.24 eV, but what it does to this partly filled shell there needn't hold in HSE06.", "The remaining notes are on the crystal's structure and ground state.", "The crystal's relaxation began in space group C2/m with 10 atoms in the primitive cell, and didn't keep that symmetry.", "Another structure of this formula, one from the Materials Project in space group P2_1/c, lies 19 meV per atom below the crystal.", "The lowest calculated mixture of competing phases rests on the fitted energy of W, with which that metal's compounds are usually off by 0.1 eV for each of its atoms, and seldom by over 0.3. Alloys and other metal-rich compounds of W are left out in r²SCAN+U, and one of them might lower the mixture."]}, "run_times": {"this_property": ["HSE06 single point, 2 runs (20 atoms, 32 k-points, spin-polarised): 91 to 92 s each on 16 vCPUs (Intel Xeon).", "PBEsol+U single point, 2 runs (20 atoms, 12 k-points, spin-polarised): 9 to 16 s each on 4 vCPUs (Intel Xeon).", "PBEsol+U search for the lowest filling of the orbitals (20 atoms, 12 k-points, spin-polarised, light settings): 63 s on 4 vCPUs (Intel Xeon).", "HSE06 single point with band energies (20 atoms, 32 k-points, bands at 7 k-points, spin-polarised): 3.3 min on 16 vCPUs (Intel Xeon).", "Together these used 1.8 vCPU-hours."]}}